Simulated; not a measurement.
{"material": "AlN with Y on 33.3% of the cation sites, as a (0001) film at 0% biaxial strain", "series": ["AlN with 16 X on cation sites, in a cell of 48 formula units, as a film at 0% strain: the element X changes", "AlN with n Y on cation sites, in a cell of 48 formula units, as a film at 0% strain: the number n changes", "AlN with 16 Y on cation sites, in a cell of 48 formula units, as a film: the strain changes"], "method": "Plane-wave PAW DFT in our DFT code, with static nuclei, in a neutral periodic cell of 48 formula units, Al32Y16N48. Structures were searched with the learned potential PET-MAD, which also proposed the steps, and relaxed on r²SCAN+rVV10's forces at the k-point (¼, ¼, ¼). Values in r²SCAN, PBEsol and LDA are each relaxed again in that functional, on its own lattice, and HSE06's are single points on the r²SCAN+rVV10 structures. Energies, gaps and charges are taken on four k-points that include Γ, after a search for lower electronic states, which also tries spin in the main method, and in the others if the gap is narrow. A gap is between the last filled and the first empty level there, a defect's included. The smooth cutoff is centred at 570 eV, or 510 eV in HSE06. The film is a bulk cell with no surfaces, whose plane is held at this strain from the same composition's stress-free wurtzite phase (positive is tensile). Its height is free. The cations are in one fixed quasi-random arrangement. VASP 6.6.1 repeated the r²SCAN+rVV10 points at (¼, ¼, ¼) and 600 eV. Coordinations are Hoppe's effective ones, with their weighted bond lengths. The dopants' and vacancies' sites aren't searched again in the reversed state, so it can differ in energy. Uniform reversal is a climbing elastic band on which the columns of atoms along c are held in step. The atoms are otherwise free. A barrier is its top over the starting state. That top wasn't tested for a second unstable direction, so a lower way may lie beside it. The polarisation is half the charge that a reversal moves along c, by Berry phases. Those phases, and the images' and the reversed state's energies, are at (¼, ¼, ¼). The steepest slope is the field along c at which the band's own path would run downhill throughout. Nothing is relaxed in a field, so it only estimates the intrinsic coercive field. Real films switch by nuclei and moving walls, at lower fields. The free path holds no atoms, and its barrier depends on the cell's size. It was searched with PET-MAD, on which its way between the saddles rests. The other methods have only the saddle that is highest in the main one.", "known_errors": ["The checks against measurements give mean differences, for r²SCAN+rVV10 unless another method is named. Our marks were set beforehand. A value's is in brackets, and changes between compositions or stresses have to be within 50% of their size, with 80% going the right way.", "The polarisation, against the remanent one of AlScN, AlBN, AlYN, AlGdN, GaScN and ZnMgO films: 7% off on 15 values (mark 10%); the changes are 37% off; 6 of 6 go the right way. This met our marks.", "The steepest slope of a uniform reversal's energy against its polarisation, in stress-free cells, against alloy films' coercive fields: 4.0 times as large on 9 values (mark 50%). This missed our marks. In clamped AlScN it's 6 times. Films switch by nuclei and moving walls.", "That slope's relative changes, against those of coercive fields: the changes are 39% off; 12 of 14 go the right way. This met our marks.", "Barriers have no measured values. Other dopants weren't checked, nor the effects of vacancies.", "VASP's r²SCAN+rVV10 differs by 1% on 6 barriers (of 228 meV per formula unit on average).", "In undoped crystals, on 24 barriers (of 409 meV per formula unit on average), the differences from the RPA are 3% for r²SCAN+rVV10, 4% for r²SCAN, 8% for PBEsol, 4% for LDA and 2% for HSE06.", "The free path is searched twice, the second time harder, and the lower sound one is kept. ", "Our DFT code warns that the Berry phases' mesh is coarse, but 2×2×4 k-points changed 7 polarisations by 0.2% at most.", "Another quasi-random arrangement of the dopants changed 12 uniform barriers by 4% on average, and 19 meV per formula unit at most."], "starting_state": {"r²SCAN+rVV10": {"a_A": 3.346, "c_A": 5.169, "c_over_a": 1.545, "mean_u": 0.3931, "least_and_most_buckling_of_a_column_A": [0.24, 0.74], "volume_per_cation_site_A3": 25.05, "by_element": {"Al": {"coordination": 3.9, "bond_A": 1.922, "bader_charge_e": 2.48}, "Y": {"coordination": 4.1, "bond_A": 2.228, "bader_charge_e": 1.96}, "N": {"coordination": 3.4, "bond_A": 1.967, "bader_charge_e": -2.31}}, "mean_stress_in_the_plane_GPa": 0.0}, "gap_eV": {"r²SCAN+rVV10": 3.16, "HSE06": 3.91}}, "uniform_reversal": {"by the layered hexagonal structure": {"motion": "Each buckled layer flattens, and buckles the other way.", "barrier_meV_per_formula_unit": {"r²SCAN+rVV10": 333.3, "r²SCAN": 333.4, "PBEsol": 295.8, "LDA": 305.2, "HSE06": 324.4, "r²SCAN+rVV10 in VASP": 335.0}, "polarisation_uC_per_cm2": {"r²SCAN+rVV10": 105.7, "r²SCAN": 105.8, "PBEsol": 104.3, "LDA": 105.7}, "steepest_slope_as_a_field_there_and_back_MV_per_cm": {"r²SCAN+rVV10": [30.3, 30.7], "r²SCAN": [30.5, 31.0], "PBEsol": [26.8, 27.1], "LDA": [27.9, 28.2]}, "reversed_state's_energy_meV_per_formula_unit": {"r²SCAN+rVV10": 1.2, "r²SCAN": 1.3, "PBEsol": 1.2, "LDA": 1.1}, "r²SCAN+rVV10": {"anions'_mean_travel_against_the_cations_A": 1.105, "effective_charge_of_an_anion_over_that_travel_e": -2.99, "images": {"charge_switched_uC_per_cm2": [0.0, 4.9, 15.8, 33.8, 55.8, 80.3, 106.6, 134.0, 159.2, 180.9, 197.6, 207.0, 211.4], "energy_meV_per_formula_unit": [0.0, 10.7, 53.0, 135.4, 231.8, 305.7, 332.9, 303.0, 223.4, 126.0, 49.0, 10.9, 1.2], "largest_force_left_eV_per_A": 0.07}}, "top": {"r²SCAN+rVV10": {"a_A": 3.346, "c_A": 4.911, "c_over_a": 1.468, "mean_u": 0.501, "least_and_most_buckling_of_a_column_A": [-0.03, 0.04], "volume_per_cation_site_A3": 23.81, "by_element": {"Al": {"coordination": 3.4, "bond_A": 1.859, "bader_charge_e": 2.49}, "Y": {"coordination": 4.2, "bond_A": 2.194, "bader_charge_e": 1.95}, "N": {"coordination": 2.9, "bond_A": 1.901, "bader_charge_e": -2.31}}, "mean_stress_in_the_plane_GPa": -17.8}, "gap_eV": {"r²SCAN+rVV10": 2.1, "HSE06": 2.76}}}}, "lowest_free_path_found": {"search": "PET-MAD relaxed 10 paths, towards 1 reversed state. The one that was kept, by its r²SCAN+rVV10 top, began as the route by the layered hexagonal structure, taken by single columns. It has 16 high summits in PET-MAD, of which r²SCAN+rVV10 refined 1.", "barrier_meV_per_formula_unit": {"r²SCAN+rVV10": 27.7, "r²SCAN": 23.8, "PBEsol": 29.4, "LDA": 31.7, "HSE06": 22.8, "r²SCAN+rVV10 in VASP": 27.4}, "PET-MAD": {"deepest_well_on_the_way_under_both_polar_states_meV_per_formula_unit": 12}, "r²SCAN+rVV10": {"barrier_eV_per_cell": 1.33, "barrier_over_the_lowest_uniform_one": 0.08, "columns_at_the_top": {"under a fifth of the way": 16, "on their way": 1, "over four fifths of the way": 7}}, "top": {"r²SCAN+rVV10": {"a_A": 3.346, "c_A": 5.253, "c_over_a": 1.57, "mean_u": 0.461, "least_and_most_buckling_of_a_column_A": [-0.73, 0.77], "volume_per_cation_site_A3": 25.46, "by_element": {"Al": {"coordination": 3.9, "bond_A": 1.913, "bader_charge_e": 2.48}, "Y": {"coordination": 4.0, "bond_A": 2.232, "bader_charge_e": 1.97}, "N": {"coordination": 3.3, "bond_A": 1.958, "bader_charge_e": -2.31}}, "mean_stress_in_the_plane_GPa": -0.1}, "gap_eV": {"r²SCAN+rVV10": 3.11, "HSE06": 3.83}}}, "changes": {"from": "AlN with Y on 33.3% of the cation sites, stress-free", "the barrier to uniform reversal by the layered hexagonal structure, in meV per formula unit": {"r²SCAN+rVV10": 125.3, "r²SCAN": 119.2, "PBEsol": 129.2, "LDA": 136.7, "HSE06": 124.4, "methods_agree_on_the_sign": "yes"}, "the barrier on the lowest free path found, in meV per formula unit": {"r²SCAN+rVV10": 0.0, "r²SCAN": 0.0, "PBEsol": 0.0, "LDA": 0.0, "HSE06": 0.0, "methods_agree_on_the_sign": "too close to tell"}, "the polarisation that reverses by the layered hexagonal structure, in μC/cm²": {"r²SCAN+rVV10": 0.1, "r²SCAN": 0.1, "PBEsol": 0.1, "LDA": 0.1, "methods_agree_on_the_sign": "too close to tell"}}, "r²SCAN+rVV10_structure_at_the_top_by_the_layered_hexagonal_structure": {"cell_A": [[10.037, 0.0, 0.0], [0.0, 11.59, 0.0], [0.0, 0.0, 9.823]], "fractional_positions": {"Al": "0.0034 0.0340 0.9913; 0.1612 0.2536 0.9679; 0.9952 0.1620 0.2678; 0.9938 0.0043 0.4580; 0.1569 0.2498 0.4777; 0.9887 0.1685 0.6814; 0.1482 0.4131 0.7040; 0.9946 0.6859 0.2170; 0.1572 0.9336 0.2317; 0.9854 0.5012 0.4769; 0.9847 0.6692 0.7136; 0.1561 0.9265 0.7186; 0.3322 0.1660 0.2303; 0.5028 0.3995 0.2436; 0.5070 0.2443 0.4816; 0.3360 0.4936 0.9697; 0.5046 0.7274 0.9384; 0.5117 0.9237 0.2269; 0.5135 0.7453 0.5018; 0.5145 0.9040 0.7188; 0.8382 0.2513 0.9715; 0.6676 0.1558 0.2607; 0.6768 0.9918 0.4944; 0.8269 0.2474 0.4755; 0.6779 0.1602 0.7015; 0.8385 0.4118 0.7004; 0.6620 0.4958 0.9725; 0.8356 0.9276 0.2385; 0.6762 0.4986 0.4768; 0.8269 0.7530 0.4863; 0.6822 0.6645 0.7096; 0.8488 0.9238 0.7040", "Y": "0.1563 0.4068 0.2253; 0.9948 0.4940 0.9551; 0.1586 0.7695 0.9707; 0.1494 0.7568 0.4667; 0.3450 0.9948 0.9803; 0.5093 0.2521 0.9888; 0.3491 0.0003 0.4718; 0.3214 0.1685 0.7250; 0.5158 0.4154 0.7211; 0.3375 0.6672 0.2169; 0.3353 0.4856 0.4731; 0.3208 0.6675 0.7212; 0.6776 0.0000 0.9589; 0.8293 0.4077 0.2314; 0.8215 0.7643 0.9576; 0.6700 0.6695 0.2319", "N": "0.9896 0.0079 0.2442; 0.1637 0.2205 0.2521; 0.9926 0.1653 0.4750; 0.1338 0.4103 0.4617; 0.0053 0.0119 0.7066; 0.1338 0.2592 0.6965; 0.0002 0.1900 0.9758; 0.1859 0.4073 0.9739; 0.9919 0.5328 0.2184; 0.1492 0.7681 0.2212; 0.9701 0.6560 0.5028; 0.1540 0.9382 0.4373; 0.9950 0.4985 0.7182; 0.1349 0.7706 0.7153; 0.9932 0.6704 0.9318; 0.1491 0.9496 0.0144; 0.3513 0.0050 0.2286; 0.5023 0.2385 0.2361; 0.3338 0.1919 0.4864; 0.5296 0.3998 0.4871; 0.3326 0.9731 0.7227; 0.5229 0.2308 0.7313; 0.3133 0.1760 0.9694; 0.5001 0.4334 0.9690; 0.3494 0.4783 0.2352; 0.5011 0.7746 0.2255; 0.3488 0.6765 0.4758; 0.5309 0.9016 0.5115; 0.3103 0.4810 0.7090; 0.5218 0.7380 0.7160; 0.3407 0.6533 0.9654; 0.5119 0.8808 0.9359; 0.6700 0.9976 0.2385; 0.8299 0.2251 0.2609; 0.6622 0.1540 0.4736; 0.8340 0.4122 0.4701; 0.6816 0.0003 0.7156; 0.8289 0.2500 0.6867; 0.6940 0.1731 0.9888; 0.8058 0.4038 0.9636; 0.6461 0.4867 0.2498; 0.8492 0.7736 0.2309; 0.6714 0.6646 0.4720; 0.8404 0.9161 0.4868; 0.6991 0.5109 0.6988; 0.8274 0.7613 0.7154; 0.6546 0.6478 0.9701; 0.8705 0.9403 0.9577"}}, "run_times": ["one route's r²SCAN+rVV10 relaxations and elastic bands in our DFT code, with starts and steps from PET-MAD (96 atoms): 902 s on 8 vCPUs (AMD EPYC 9755).", "a search for paths with PET-MAD, and its r²SCAN+rVV10 saddles in our DFT code, 2 runs (96 atoms): 2,014 to 3,782 s each on 16 vCPUs (Intel Xeon 6975P-C).", "r²SCAN+rVV10 single points in our DFT code, with a search for lower electronic states and Bader charges (96 atoms): 511 s on 8 vCPUs (AMD EPYC 9755).", "the phases, bands and saddle relaxed again in r²SCAN, in our DFT code, with steps from PET-MAD (96 atoms): 468 s on 8 vCPUs (AMD EPYC 9755).", "r²SCAN single points in our DFT code, with a search for lower electronic states (96 atoms): 228 s on 8 vCPUs (AMD EPYC 9755).", "the phases, bands and saddle relaxed again in PBEsol, in our DFT code, with steps from PET-MAD (96 atoms): 612 s on 8 vCPUs (AMD EPYC 9755).", "PBEsol single points in our DFT code, with a search for lower electronic states (96 atoms): 46 s on 8 vCPUs (AMD EPYC 9755).", "the phases, bands and saddle relaxed again in LDA, in our DFT code, with steps from PET-MAD (96 atoms): 526 s on 8 vCPUs (AMD EPYC 9755).", "LDA single points in our DFT code, with a search for lower electronic states (96 atoms): 71 s on 8 vCPUs (AMD EPYC 9755).", "HSE06 single points in our DFT code, with a search for lower electronic states (96 atoms): 25 s on one H100.", "r²SCAN+rVV10 single points in our DFT code, with a search for lower electronic states and Berry phases (96 atoms): 552 s on 8 vCPUs (AMD EPYC 9755).", "r²SCAN single points in our DFT code, with a search for lower electronic states and Berry phases (96 atoms): 400 s on 8 vCPUs (AMD EPYC 9755).", "PBEsol single points in our DFT code, with a search for lower electronic states and Berry phases (96 atoms): 114 s on 8 vCPUs (AMD EPYC 9755).", "LDA single points in our DFT code, with a search for lower electronic states and Berry phases (96 atoms): 125 s on 8 vCPUs (AMD EPYC 9755)."]}